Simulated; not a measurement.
{"formula": "K3La2USe6", "space_group": "C2/m", "property": "magnetic ordering temperature, exchange couplings and magnons", "method": {"name": "r²SCAN+rVV10 fit to collinear orders' energies, with a classical Monte Carlo", "program": "The DFT code and UppASD 6.0.2", "known_error": "Our tests had too few crystals with such spins to give its error."}, "notes": ["The couplings are from the energies of collinear orders, with the relaxed crystal held. 10 runs were made, in cells of up to 24 atoms. The k-meshes have 30 to 32 points.", "The Curie–Weiss temperature is much rougher than an ordering temperature, and can have the wrong sign where couplings compete.", "With the same couplings, quantum spins S would have mean-field and Curie–Weiss temperatures (S + 1)/S times as large as these classical ones.", "The remaining notes are on the crystal's structure and ground state.", "A partly filled 5f shell has several states in r²SCAN, and a calculation can end in one that is up to 0.1 eV per atom above the lowest, with another gap and another ranking of the magnetic orders.", "The ground state's moments on uranium are the spins alone, without the orbital moments that spin–orbit coupling brings. The real moments on uranium, and their order, may be quite different, or they may vanish.", "r²SCAN puts the filled 5f levels of uranium too high and the empty ones too low, so the real gap may be much wider than r²SCAN's.", "With spin–orbit coupling a gap in r²SCAN+rVV10 is usually too narrow, so it needn't be nearer the real one than the gap without.", "r²SCAN+rVV10 can choose the wrong magnetic order, or give one to a crystal that really has none."], "caution": "Some of these results are doubtful; see the notes after them.", "values": {"neel_temperature_K": null}, "structure": {"cell": {"a": 7.594, "b": 13.153, "c": 7.96, "beta": 108.55}, "sites": [["K", "2a", 0, 0, 0], ["K", "4g", 0, 0.3325, 0], ["La", "4h", 0, 0.1666, 0.5], ["U", "2d", 0, 0.5, 0.5], ["Se", "4i", 0.2431, 0, 0.7152], ["Se", "8j", 0.2361, 0.3356, 0.7152]], "relaxed_in": "r²SCAN+rVV10", "starting_structure": "a calculated one from the Alexandria database"}, "ground_state": {"method": "r²SCAN+rVV10", "program": "dft", "energy_above_hull_meV_per_atom": 1, "magnetic_order": "antiferromagnetic"}, "notes_on_the_results": {"notes": ["Those differ slightly, which adds to the error of any difference between the runs, and can by itself fail a check.", "Because of the f moments of U, none of the figures below is given as a value.", "They are fitted to E = −Σ J e·e over pairs of unit vectors, so a positive J favours parallel spins. There are 4 couplings, out to 9.1 Å, which take in those of longer bonds. Of the couplings, 2 are too small to tell from none, and taken as none. The fit misses the energies by 0.07 meV per spin, where those energies span 4.0 meV per spin. So large a misfit could hide weak couplings that matter, so the results are rough. The spins are U 3.0 μB, by the orders' net moments. Spin–orbit coupling is left out, and the functional describes the f moments of U badly, so what follows may be far from the truth.", "The chief couplings in meV, each with the first atom's number of such neighbours and how their spins lie: U–U −1.91 (2 at 7.59 Å, opposed), +0.08 (4 at 7.59 Å, half opposed).", "All of one atom's couplings add up to: U +3.82 meV. In such a sum each counts as positive where it favours this order. In the model, parallel spins lie 3.7 meV per spin above this order, with the structure held.", "In the model this order is stable against every small turn, so no spiral, canting or other order lies lower.", "In a classical Monte Carlo (UppASD) it orders at 0.39 K, against 15 K in mean field. Its couplings of over a twentieth of the strongest join the spins only into chains. The Monte Carlo's figure then rests on what little holds the order together, and on the shape of the sample that was simulated, so it isn't given as a value. Whether and where the real crystal orders would also depend on quantum fluctuations and on the anisotropy, which is left out. The Curie–Weiss temperature is −14 K for these classical spins.", "Magnons, by UppASD's linear spin-wave theory without anisotropy: their band is 2.7 meV wide, and long waves travel at 2.9 km/s in the fastest direction. The long waves' speed in the slowest direction couldn't be settled.", "The remaining notes are on the crystal's structure and ground state.", "The ground state's band edges weren't searched for again with spin–orbit coupling, so its gap with that may be too wide."]}, "run_times": {"this_property": ["r²SCAN+rVV10 single point, 4 runs (24 atoms, 32 k-points, spin-polarised): 41 s to 1.9 min each on 16 vCPUs, summing to 4.5 min.", "r²SCAN+rVV10 single point, 6 runs (24 atoms, spin-polarised): from 54 s (32 k-points) to 4.0 min (30 k-points) on 16 vCPUs, summing to 12 min.", "UppASD, classical Heisenberg Monte Carlo temperature scan with the model's ground state and spin waves (2 spins and 6 couplings per cell, supercells of some thousands of spins): 19 s on 16 vCPUs (Intel Xeon).", "Together these used 4.6 vCPU-hours."]}}